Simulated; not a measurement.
{"formula": "RbZr2(PO4)3", "space_group": "R-3c", "property": "large polarons", "method": {"name": "r²SCAN, by Fröhlich's model and Feynman's solution of it, from the band masses, the Born charges and the vibrations at Γ", "program": "dft", "known_error": "In our tests on six simple semiconductors and halides, the electrons' coupling lay within 20% of the value that follows from measurements in five (listed by Devreese, arXiv:cond-mat/0004497) and was half of it in CuCl (whose measured phonon we took from memory), and holes, edges of d or f bands and compounds of Pb, Bi or Po weren't tested."}, "notes": ["Masses are in electron masses, at the polar phonons' energy from each band edge, and α is the Fröhlich coupling. The model leaves out short-range forces, which can trap a carrier whatever its α.", "Here k is in the reciprocal vectors of the cell that is given.", "The remaining notes are on the crystal's structure and ground state.", "The gap in r²SCAN is typically 20 to 30% too narrow, by our tests."], "values": {"electron_frohlich_coupling": null, "electron_polaron_binding_meV": null, "electron_polaron_mass_m_e": null, "hole_frohlich_coupling": 5.79, "hole_polaron_binding_meV": null, "hole_polaron_mass_m_e": null, "mean_longitudinal_polar_phonon_meV": 69}, "structure": {"cell": {"a": 8.707, "c": 24.529}, "sites": [["Rb", "6b", 0, 0, 0], ["Zr", "12c", 0, 0, 0.1511], ["P", "18e", 0.2848, 0, 0.25], ["O", "36f", 0.0262, 0.2017, 0.9004], ["O", "36f", 0.0548, 0.2143, 0.2009]], "relaxed_in": "r²SCAN", "starting_structure": "a calculated one from the Materials Cloud three-dimensional crystals database, as copied in the data set Massive Atomic Diversity"}, "ground_state": {"method": "r²SCAN", "program": "dft", "energy_above_hull_meV_per_atom": 0, "magnetic_order": "none"}, "notes_on_the_results": {"notes": ["ε∞ is 2.89 and ε₀ is 9.63, and 1/ε∞ − 1/ε₀, as a mean over directions, is 0.243. The longitudinal polar modes that screen most lie between 45 and 149 meV. One mean stands for them only roughly.", "Electrons, at a point near k = (0, 0, 0.81): the conductivity mass is 5.5, and α uses ⟨√m⟩² = 3.9. Summed over the polar modes, α is 7.36, and with a mean phonon of 68 meV the length √(ħ/2mω) is 3.8 Å. The polaron is bound by 589 meV, and its mass is 140. With the band's anisotropy, the coupling adds to the polaron's mass, to first order, as α = 8.84 would in a round band. By direction and band, the masses run from about 1.8 to 9.1 or more, so one mass stands for them only roughly. The polaron's binding and mass are unsure, since so strongly coupled a carrier may well trap itself and hop, which a large polaron's model doesn't describe. Many carriers would lie further from the edge than the band was followed, so the conductivity mass and the polaron's mass are rough. None of these numbers for the electrons counts as a value, since in r²SCAN another valley, or a flat stretch of the band, lies within 0.05 eV of their edge, and the model leaves that out.", "Holes, at Γ: the conductivity mass is 3.1, and α uses ⟨√m⟩² = 2.5. Summed over the polar modes, α is 5.79, and with a mean phonon of 70 meV the length √(ħ/2mω) is 4.6 Å. The polaron is bound by 447 meV, and its mass is 23. With the band's anisotropy, the coupling adds to the polaron's mass, to first order, as α = 6.63 would in a round band. By direction and band, the masses run from about 1.6 to 5.5 or more, so one mass stands for them only roughly. The polaron's binding and mass count as no value, since so strongly coupled a carrier may well trap itself and hop, which a large polaron's model doesn't describe.", "Each band within 0.12 eV of an edge is calculated out to 0.4 Å⁻¹ from it, and interpolated smoothly between the calculated directions. The conductivity mass is from the carriers' mean squared speed in those bands, by Boltzmann's weights. Their kT is set to two fifths of the phonons' energy, so that a parabolic band's current would be carried at that energy.", "For the coupling and the range of masses, a band is taken as a parabola in each direction, which understates α and the polaron's mass where it flattens further out. Where it doesn't reach the phonons' energy, the parabola is fitted where it comes nearest to that, and is rough. In the coupling, a split-off band counts by its Boltzmann factor at 300 K, or is left out if it's over 0.04 eV away and flat in some direction. A polaron's mass is the conductivity mass times the factor that Feynman's whole solution gives for the ellipsoid that best fits its band."]}, "run_times": {"this_property": ["r²SCAN DFPT Γ-point phonons, permittivity and Born charges with their ground state (36 atoms, 25 k-points, further k-points of its own for the field's response): 81 s on 16 vCPUs (AMD EPYC).", "r²SCAN single point with band energies, 2 runs (36 atoms, 25 k-points): 23 s (bands at 56 k-points) and 24 s (bands at 70 k-points) on 16 vCPUs (AMD EPYC).", "Together these used 34 vCPU-minutes."]}}